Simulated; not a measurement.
{"formula": "NdS2", "space_group": "P2_1/c", "property": "phonon spectrum", "method": {"name": "harmonic phonons by finite displacements in r²SCAN", "program": "Our DFT code for the forces and phonopy 4.13 for the interpolation, with our own scripts for the force constants and sums", "known_error": "In our tests of r²SCAN on insulators without moments, the highest optical frequency at Γ, without any longitudinal shift, was typically 1.3% from the measured one (91 crystals) and the entropy at 298 K 1.2% (62), with nine in ten within about 6 and 4%, but one soft polar mode was 30% too low."}, "notes": ["The force constants are from frozen waves at 8 distinct wavevectors, on a superlattice that is at least 8 Å across.", "The LO–TO splitting is from Born charges and ε∞ found by perturbation theory in our DFT code with r²SCAN.", "On a superlattice under 10 Å across the displacements may be off by 5% or more, since it has few of the long waves on which they rest.", "The sums over the modes are given whether or not the crystal survives to each temperature, and leave out anharmonicity and thermal expansion.", "The sums also lack the part of the 4f electrons that are held in the core.", "An instability between the calculated wavevectors could be missed, as could a weak one to a uniform strain.", "The Debye temperature is that of a Debye spectrum with the same mean frequency, and can lie far from the usual one, which rests on the sound waves.", "The dispersion's lines are in the reciprocal axes of the conventional cell, and run from Γ up to the wave that doubles the primitive cell. A point with * is interpolated, which is least sure for the lowest branches, and can make a real mode imaginary. At ζ = 0 the longitudinal modes have their shift for that direction. On a superlattice under 10 Å across, a low mode with * can be off by half or more, as one was in our test of HfVGe.", "Wavevectors q are in the reciprocal axes of the conventional cell.", "Our tests of these vibrations against measurement had no crystal with a partly filled 4f shell in the core.", "The remaining notes are on the crystal's structure and ground state.", "Nd is calculated as trivalent, with its 4f electrons held in the core, so their moment and levels are left out. Its PAW file is pslibrary's, regenerated with an added f projector that was set by agreement with VASP."], "values": {"has_imaginary_modes": false, "highest_frequency_cm-1": 406, "optical_frequencies_at_gamma_cm-1": [69, 71, 81, 85, 85, 102, 121, 127, 140, 152, 152, 155, 157, 159, 176, 180, 202, 207, 218, 228, 238, 250, 253, 260, 263, 267, 271, 282, 294, 300, 307, 393, 406], "frequencies_at_zone_boundary_cm-1": {"q = (1/2, 0, 0)": [48, 49, 52, 52, 79, 80, 84, 92, 102, 113, 121, 123, 144, 154, 158, 159, 164, 175, 176, 192, 222, 227, 247, 247, 250, 265, 265, 267, 279, 282, 286, 297, 299, 301, 393, 406], "q = (0, 0, 1/2)": [51, 51, 56, 56, 78, 78, 97, 97, 118, 118, 134, 134, 140, 140, 160, 160, 168, 168, 197, 197, 212, 212, 241, 241, 245, 245, 270, 270, 280, 280, 292, 292, 307, 307, 397, 397], "q = (1/2, 0, 1/2)": [63, 63, 65, 65, 79, 79, 96, 96, 119, 119, 129, 129, 135, 135, 158, 158, 164, 164, 187, 187, 223, 223, 236, 236, 258, 258, 268, 268, 282, 282, 296, 296, 300, 300, 397, 397], "q = (1/2, 1/2, 0)": [77, 77, 88, 88, 90, 90, 103, 103, 118, 118, 133, 133, 155, 155, 166, 166, 172, 172, 205, 205, 209, 209, 237, 237, 243, 243, 251, 251, 264, 264, 285, 285, 303, 303, 392, 392], "q = (0, 1/2, 0)": [79, 79, 85, 85, 96, 96, 105, 105, 119, 119, 134, 134, 151, 151, 158, 158, 185, 185, 200, 200, 205, 205, 237, 237, 245, 245, 249, 249, 261, 261, 288, 288, 305, 305, 392, 392], "q = (1/2, 1/2, 1/2)": [80, 80, 87, 87, 92, 92, 101, 101, 123, 123, 131, 131, 149, 149, 169, 169, 176, 176, 204, 204, 210, 210, 238, 238, 240, 240, 249, 249, 276, 276, 279, 279, 300, 300, 393, 393], "q = (0, 1/2, 1/2)": [81, 81, 89, 89, 96, 96, 100, 100, 124, 124, 136, 136, 138, 138, 162, 162, 184, 184, 198, 198, 211, 211, 238, 238, 240, 240, 249, 249, 266, 266, 293, 293, 296, 296, 393, 393]}, "dispersion_cm-1": {"(ζ, 0, 0)": {"ζ = 0": [0, 0, 0, 69, 71, 81, 85, 85, 102, 122, 127, 148, 152, 152, 155, 158, 159, 176, 180, 202, 218, 228, 238, 250, 253, 260, 263, 267, 270, 282, 290, 294, 300, 307, 393, 406], "ζ = 1/4*": [27, 27, 54, 64, 66, 81, 84, 87, 95, 122, 126, 142, 146, 153, 157, 158, 161, 176, 178, 196, 221, 228, 242, 249, 251, 263, 265, 266, 274, 282, 288, 294, 301, 304, 393, 406], "ζ = 1/2": [48, 49, 52, 52, 79, 80, 84, 92, 102, 113, 121, 123, 144, 154, 158, 159, 164, 175, 176, 192, 222, 227, 247, 247, 250, 265, 265, 267, 279, 282, 286, 297, 299, 301, 393, 406]}, "(0, ζ, 0)": {"ζ = 0": [0, 0, 0, 69, 71, 81, 85, 86, 102, 121, 133, 140, 152, 153, 155, 157, 176, 178, 189, 202, 207, 224, 228, 251, 253, 260, 263, 267, 271, 275, 282, 300, 306, 307, 393, 406], "ζ = 1/4*": [45, 54, 72, 84, 88, 90, 90, 105, 126, 127, 130, 139, 140, 147, 150, 163, 168, 177, 195, 198, 204, 220, 233, 240, 247, 256, 261, 262, 267, 269, 278, 298, 304, 306, 390, 401], "ζ = 1/2": [79, 79, 85, 85, 96, 96, 105, 105, 119, 119, 134, 134, 151, 151, 158, 158, 185, 185, 200, 200, 205, 205, 237, 237, 245, 245, 249, 249, 261, 261, 288, 288, 305, 305, 392, 392]}, "(0, 0, ζ)": {"ζ = 0": [0, 0, 0, 69, 71, 81, 85, 85, 102, 127, 128, 142, 152, 152, 155, 159, 176, 180, 188, 202, 210, 218, 228, 238, 253, 260, 263, 267, 270, 282, 291, 294, 300, 307, 393, 406], "ζ = 1/4*": [26, 32, 50, 69, 73, 78, 84, 89, 106, 130, 137, 142, 143, 144, 149, 161, 172, 175, 192, 200, 211, 215, 233, 240, 250, 253, 264, 268, 279, 281, 289, 294, 303, 308, 394, 403], "ζ = 1/2": [51, 51, 56, 56, 78, 78, 97, 97, 118, 118, 134, 134, 140, 140, 160, 160, 168, 168, 197, 197, 212, 212, 241, 241, 245, 245, 270, 270, 280, 280, 292, 292, 307, 307, 397, 397]}}, "density_of_states": {"bin_width_cm-1": 25, "percent_of_modes": [0, 1, 5, 13, 8, 11, 9, 6, 7, 10, 11, 9, 5, 0, 0, 5, 1]}, "mean_frequency_cm-1": 193, "mean_frequency_by_element_cm-1": {"Nd": 111, "S": 233}, "debye_temperature_of_the_mean_frequency_K": 370, "widest_gap_cm-1": 82, "branch_groups": [{"branches": 34, "range_cm-1": [0, 308], "kinetic_energy_percent": {"S": 65, "Nd": 35}}, {"branches": 2, "range_cm-1": [390, 406], "kinetic_energy_percent": {"S": 100}}], "zero_point_energy_meV_per_atom": 35.8, "vibrational_free_energy_meV_per_atom": {"50 K": 35, "100 K": 32, "200 K": 15, "298 K": -12, "600 K": -137, "1000 K": -363}, "vibrational_entropy_J_per_K_mol_atoms": {"50 K": 2.9, "100 K": 9.8, "200 K": 22.1, "298 K": 30.9, "600 K": 47.6, "1000 K": 60.1}, "isochoric_heat_capacity_J_per_K_mol_atoms": {"50 K": 6.1, "100 K": 14.1, "200 K": 20.9, "298 K": 22.9, "600 K": 24.4, "1000 K": 24.8}, "isochoric_specific_heat_at_298_K_J_per_g_K": 0.33, "mean_on_site_force_constant_N_per_m": {"Nd": 125, "S": 114}, "rms_displacement_along_one_axis_at_298_K_Å": {"Nd": 0.082, "S": 0.089}, "rms_displacement_along_one_axis_at_0_K_Å": {"Nd": 0.035, "S": 0.051}, "rms_displacement_by_axis_at_298_K_Å": {"Nd": {"a": 0.085, "b": 0.08, "c": 0.08}, "S": {"a": 0.086, "b": 0.092, "c": 0.087}}}, "structure": {"cell": {"a": 8.13, "b": 4.052, "c": 8.074, "beta": 90.05}, "sites": [["Nd", "4e", 0.2244, 0.2099, 0.3704], ["S", "4e", 0.1328, 0.7383, 0.1255], ["S", "4e", 0.4973, 0.6545, 0.3928]], "relaxed_in": "r²SCAN", "starting_structure": "a calculated one from the Materials Project"}, "ground_state": {"method": "r²SCAN", "program": "our DFT code", "energy_above_hull_meV_per_atom": 0, "magnetic_order_without_4f_moments": "none"}, "notes_on_the_results": {"notes": ["The optical frequencies at Γ are without the shift of the longitudinal modes, which takes none above the highest.", "The zone's boundary is listed only where a wave doubles the cell. The softest mode there has 83% of its kinetic energy on Nd and 17% on S, and moves the atoms mostly along c.", "The remaining notes are on the crystal's structure and ground state.", "At its size, the gap in r²SCAN is typically 20 to 40% too narrow, by our tests, and can be under half the real one."]}, "run_times": {"this_property": ["Our DFT code, r²SCAN single point, 82 runs: from 7 s (12 atoms, 192 k-points) to 60 s (24 atoms, 96 k-points) on 16 vCPUs (AMD EPYC), summing to 54 min.", "Our DFT code, r²SCAN DFPT permittivity and Born charges with their ground state (12 atoms, 80 k-points, 160-point k-mesh for the field's response in a reduced basis, 896-point k-mesh for the sum of the electric susceptibility): 2.2 min on 16 vCPUs (AMD EPYC).", "phonopy, phonon spectrum and thermal properties from given force constants (12 atoms): 4 s on 4 vCPUs (AMD EPYC).", "phonopy, phonon density of states from given force constants (12 atoms): 3 s on 4 vCPUs (AMD EPYC).", "phonopy, phonon dispersion from given force constants (12 atoms): 2 s on 4 vCPUs (AMD EPYC).", "Together these used 15 vCPU-hours."]}}